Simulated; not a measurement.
{"formula": "MnInTaO6", "space_group": "P4_2nm", "property": "band gap and magnetic moments under pressure", "method": {"name": "r²SCAN+U (U = 1.7 eV on Mn), from cells of slightly less and more volume with the shape and atoms relaxed, at 0 K", "program": "dft", "known_error": "In our tests of r²SCAN on nine mostly stiff crystals without moments, the gap's dE/d ln V was on average 1.0 eV from the measured one and its dE/dP 7 meV per GPa, though a soft crystal's error per GPa can be many times that, and those tests say nothing of a magnet's slopes."}, "notes": ["The slopes leave out spin–orbit coupling, which can change them.", "The remaining notes are on the crystal's structure and ground state.", "In our tests on oxides, the gap in r²SCAN with a U missed measured ones by 0.5 eV on average, and was about as often too wide as too narrow.", "r²SCAN+U can choose the wrong magnetic order, or give one to a crystal that really has none."], "structure": {"cell": {"a": 4.682, "c": 9.207}, "sites": [["Mn", "2a", 0, 0, 0], ["In", "2a", 0, 0, 0.3323], ["Ta", "2a", 0, 0, 0.6637], ["O", "4c", 0.1802, 0.1802, 0.8382], ["O", "4c", 0.1996, 0.1996, 0.1505], ["O", "4c", 0.2125, 0.2125, 0.5139]], "relaxed_in": "r²SCAN+U (U = 1.7 eV on Mn)", "starting_structure": "a calculated one from the Alexandria database"}, "values": {"gap_slope_with_pressure_meV_per_GPa": 30.5, "gap_slope_with_log_volume_eV": -6.71, "least_direct_gap_slope_with_log_volume_eV": -6.71, "log_moment_slope_with_log_volume": 0.6, "hydrostatic_bulk_modulus_GPa": 220}, "ground_state": {"method": "r²SCAN+U", "program": "dft", "energy_above_hull_meV_per_atom": 62, "band_gap_eV": 1.69, "band_gap_with_spin_orbit_eV": 1.69, "magnetic_order": "antiferromagnetic"}, "notes_on_the_results": {"notes": ["With 2% less and more volume (steps of 0.02 in ln V), and the shape and atoms relaxed, in the same magnetic order, the pressure changes by +4.62 and −4.18 GPa, which is a bulk modulus of 220 GPa. Each 1% of volume changes a by 0.38% and c by 0.23%.", "The r²SCAN+U gap changes by +133 meV when squeezed and by −135 meV when stretched, so dE/d ln V is −6.71 eV and dE/dP is 30.5 meV per GPa.", "The gap stays direct, so the least direct gap has nearly the same slope.", "The integral of the spin density's size, which is 0.38 μB per atom, changes by −1.14% when squeezed and by +1.28% when stretched, so d ln m/d ln V is 0.60."]}, "run_times": {"this_property": ["r²SCAN+U relaxation in a fixed cell, 5 runs (36 atoms, 100 k-points, spin-polarised): from 38 s (3 steps) to 57 s (5 steps) on 16 vCPUs, summing to 4.0 min.", "r²SCAN+U single point with band energies, 3 runs (36 atoms, 100 k-points, bands at 31 k-points, spin-polarised): 47 to 61 s each on 16 vCPUs (AMD EPYC), summing to 2.6 min.", "Together these used 1.8 vCPU-hours."]}}